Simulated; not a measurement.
{"formula": "Sr2MgAu3Al4", "space_group": "P-4m2", "property": "orbital make-up of the electronic states", "method": {"name": "r²SCAN, with Löwdin's projections of the states", "program": "our DFT code", "known_error": "In our tests on 61 crystals, our DFT code and VASP agreed within 0.05 eV on a centre and 1 point on a share nine times in ten, but another choice of orbitals often changes a share by 10 to 60% of itself, and typically moves a centre by 0.1 eV, or by 0.3 for an early metal's d and 0.7 for a metal's p."}, "notes": ["Our DFT code projects the states on free atoms' orbitals, made orthogonal by Löwdin's method, and our own script averages over energy, so counts and shares are approximate.", "A shell's centre is the mean energy of the middle 80% of its filled states, over all its element's atoms, and its marks are the means around their 10% and 90% points. Its count includes its share of the bonds, so a formally empty shell has one too.", "Energies are from the Fermi level, and states are counted down to −12 eV, or −17 for Al 3p. A shell may have gaps between its marks, so its centre is a mean and needn't be a level. Weight in a distant band can pull a mark far out, and the centre too.", "Densities of states are of both spins, and are converged to about 5%, except beside narrow peaks and in dips. Those at the Fermi level are averaged over about 0.1 eV, so beside a steep edge they take in its tail.", "The rest of the states lies in shells that aren't named, such as most elements' outer s, or in no orbital, as between the atoms. Most metals' empty p shells aren't projected on, so their neighbours' counts and shares take in part of that weight.", "The empty d shell of Sr is projected on for the shares, and not for the counts.", "The d shell of Sr is wide enough to take in part of the neighbours' states, so its weight at the Fermi level can be too high.", "These states are calculated without spin–orbit coupling, which would split Au 5d."], "values": {"filled_shells": {"Au 5d": {"electrons_per_atom": 9.6, "centre_eV": -5.28, "lower_mark_eV": -6.2, "upper_mark_eV": -4.2}, "Al 3p": {"electrons_per_atom": 2.7, "centre_eV": -2.53, "lower_mark_eV": -6.4, "upper_mark_eV": -0.3}}, "states_at_the_fermi_level_per_eV_per_atom": 0.45, "mean_states_per_eV_per_atom_in_ranges_from_the_fermi_level": {"−1.5 to 0 eV": 0.47, "−0.3 to 0 eV": 0.5, "0 to 0.3 eV": 0.44, "0 to 1.5 eV": 0.34}, "shares_at_the_fermi_level_percent": {"Al 3p": 54, "Sr 4d": 25, "Au 5d": 6, "the rest": 15}, "states_at_the_fermi_level_per_eV_per_atom_of_its_element": {"Sr 4d": 0.57, "Au 5d": 0.091, "Al 3p": 0.6}}, "structure": {"cell": {"a": 4.449, "c": 10.998}, "sites": [["Sr", "2g", 0, 0.5, 0.2556], ["Mg", "1a", 0, 0, 0], ["Au", "1b", 0.5, 0.5, 0], ["Au", "2g", 0, 0.5, 0.6239], ["Al", "1c", 0.5, 0.5, 0.5], ["Al", "1d", 0, 0, 0.5], ["Al", "2g", 0, 0.5, 0.8569]], "relaxed_in": "r²SCAN", "starting_structure": "a calculated one from the Alexandria database"}, "ground_state": {"method": "r²SCAN", "program": "our DFT code", "energy_above_hull_meV_per_atom": 47, "magnetic_order": "none"}, "notes_on_the_results": {"notes": ["Within 1.5 eV of the Fermi level the density of states, per eV and atom and averaged over about 0.1 eV, is highest (0.60) at −0.55 eV. It stays above half of that from −1.83 to +0.83 eV, which reaches beyond those 1.5 eV. Within 1.5 eV of the Fermi level it is lowest (0.26) at the upper end of that range."]}, "run_times": {"this_property": ["Our DFT code, r²SCAN single point with density of states, 2 runs (10 atoms, 256 k-points, 1,350-point k-mesh for the density of states): 24 to 30 s each on 16 vCPUs (AMD EPYC).", "Of these, the runs added for the analysis of the shells (methods run: r²SCAN) used 6.4 vCPU-minutes.", "Of these, the runs added for the analysis of the Fermi level (methods run: r²SCAN) used 8.0 vCPU-minutes.", "A calculation may also rest on runs that weren't added for it."]}}